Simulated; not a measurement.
{"formula": "C12H20N10O6Zn", "space_group": "P-1", "property": "band gap under pressure", "method": {"name": "r²SCAN+rVV10, from cells of slightly less and more volume with the shape and atoms relaxed, at 0 K", "program": "dft", "known_error": "In our tests of r²SCAN on nine mostly stiff crystals without moments, the gap's dE/d ln V was on average 1.0 eV from the measured one and its dE/dP 7 meV per GPa, though a soft crystal's error per GPa can be many times that."}, "notes": ["Its molecules, chains or layers are only weakly bound to one another, so the modulus, and any slope per GPa, is rough.", "The remaining notes are on the crystal's structure and ground state.", "In a crystal of molecules, the gap in r²SCAN+rVV10 was typically 35 to 45% narrower than by G₀W₀ in our tests."], "caution": "Some of these results are doubtful; see the notes after them.", "structure": {"cell": {"a": 7.011, "b": 7.597, "c": 8.618, "alpha": 87.62, "beta": 88.69, "gamma": 81.66}, "sites": [["Zn", "1a", 0, 0, 0], ["C", "2i", 0.1348, 0.89, 0.6757], ["C", "2i", 0.1674, 0.6558, 0.8544], ["C", "2i", 0.1827, 0.7782, 0.5541], ["C", "2i", 0.2167, 0.5343, 0.7403], ["C", "2i", 0.2223, 0.5949, 0.5855], ["C", "2i", 0.2661, 0.4688, 0.4626], ["O", "2i", 0.164, 0.839, 0.1682], ["O", "2i", 0.2173, 0.1651, 0.975], ["O", "2i", 0.4856, 0.0986, 0.7495], ["N", "2i", 0.1244, 0.8312, 0.8239], ["N", "2i", 0.2366, 0.5046, 0.3106], ["N", "2i", 0.2932, 0.3516, 0.2424], ["N", "2i", 0.3392, 0.2973, 0.4879], ["N", "2i", 0.3547, 0.2285, 0.3485], ["H", "2i", 0.1021, 0.0327, 0.6552], ["H", "2i", 0.1584, 0.6115, 0.9751], ["H", "2i", 0.1658, 0.7151, 0.2083], ["H", "2i", 0.1895, 0.8336, 0.4368], ["H", "2i", 0.2428, 0.394, 0.7724], ["H", "2i", 0.255, 0.2362, 0.0585], ["H", "2i", 0.2957, 0.8634, 0.1869], ["H", "2i", 0.3272, 0.1325, 0.9034], ["H", "2i", 0.436, 0.1706, 0.6566], ["H", "2i", 0.4674, 0.0218, 0.2888]], "relaxed_in": "r²SCAN+rVV10", "starting_structure": "a measured one from the Crystallography Open Database"}, "values": {"gap_slope_with_pressure_meV_per_GPa": -73.7, "gap_slope_with_log_volume_eV": 1.13, "least_direct_gap_slope_with_log_volume_eV": null, "hydrostatic_bulk_modulus_GPa": 15.3}, "ground_state": {"method": "r²SCAN+rVV10", "program": "dft", "energy_above_hull_meV_per_atom": 194, "band_gap_eV": 3.68, "magnetic_order": "none"}, "notes_on_the_results": {"notes": ["With 2% less and more volume (steps of 0.02 in ln V), and the shape and atoms relaxed, the pressure changes by +0.31 and −0.30 GPa, which is a bulk modulus of 15.3 GPa. Each 1% of volume changes a by 0.74%, b by 0.40% and c by −0.03%, and the angles too.", "The r²SCAN+rVV10 gap changes by −20 meV when squeezed and by +25 meV when stretched, so dE/d ln V is 1.13 eV and dE/dP is −73.7 meV per GPa.", "The least direct gap changes by −6 meV when squeezed and by +21 meV when stretched. Those make no single slope. The squeezed side alone gives a dE/d ln V of 0.31 eV and the stretched side 1.07, and neither counts as a result."]}, "run_times": {"this_property": ["r²SCAN+rVV10 relaxation in a fixed cell, 11 runs (49 atoms, 90 k-points): from 34 s to 1.9 min (both of those: 7 steps) on 16 vCPUs, summing to 13 min.", "r²SCAN+rVV10 single point with band energies, 3 runs (49 atoms, 24 k-points): from 15 s (bands at 46 k-points) to 29 s (bands at 42 k-points) on 16 vCPUs (Intel Xeon), summing to 60 s.", "Together these used 3.6 vCPU-hours."]}}